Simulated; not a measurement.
{"formula": "CaCu2Sn2", "space_group": "C2/m", "property": "Mössbauer parameters", "of": {"nucleus": "119Sn"}, "method": {"name": "r²SCAN", "program": "dft", "known_error": "In our tests its isomer shifts missed 27 measured ones by 0.12 mm/s on average, and its splittings were typically a quarter off, and too large for tin(II)."}, "notes": ["The parameters are for atoms at rest. The splitting has the sign of eQVzz, for the excited nucleus's tabulated quadrupole moment Q of −132 mb (Stone, IAEA, INDC(NDS)-0833, 2021).", "The isomer shift is against CaSnO₃ or SnO₂, from the density at the nucleus by a straight line that is fitted to measured shifts. How well it ranks similar crystals hasn't been tested.", "Spin–orbit coupling is left out, which can move the gradients at and beside Sn. In our tests it moved some heavy elements' by next to nothing, and Bi's in Bi₂Se₃ by over half.", "Where the asymmetry is near 1, the signs and Vzz's axis say little."], "caution": "The crystal's structure or ground state is in some doubt; see the notes after the results.", "structure": {"cell": {"a": 10.953, "b": 4.209, "c": 4.816, "beta": 108.06}, "sites": [["Ca", "2a", 0, 0, 0], ["Cu", "4i", 0.2609, 0, 0.8655], ["Sn", "4i", 0.3567, 0, 0.4318]], "relaxed_in": "r²SCAN", "starting_structure": "a calculated one from the Materials Project"}, "values": {"sites": {"Sn": {"isomer_shift_mm_per_s": 1.92, "quadrupole_splitting_mm_per_s": 1.77, "Vzz_1e21_V_per_m2": -19.3, "asymmetry": 0.84, "Vzz_axis": "towards a neighbouring Cu"}}}, "ground_state": {"method": "r²SCAN", "program": "dft", "energy_above_hull_meV_per_atom": 0, "magnetic_order": "none"}, "notes_on_the_results": {"notes": ["By Löwdin's projections, Sn's valence shell holds 1.50 s and 3.15 p electrons, of which the p orbital along the axis of Vzz holds 1.24 electrons, and the two across it 0.95 each on average. These counts move charge from anions to cations, so they compare only between sites with like neighbours, and to about 0.03 electron. They can explain a change of tens of percent in a gradient, but no smaller one. In a few test crystals an s electron was worth about +3.6 mm/s of shift, and a p electron −0.4.", "The remaining notes are on the crystal's structure and ground state.", "Learned potentials relaxed some other structures of this formula and put them higher, and DFT didn't calculate them, so one may still be lower."]}, "run_times": {"this_property": ["r²SCAN single point with electric field gradients, 2 runs (5 atoms): 7 s (1,755 k-points) and 19 s (4,080 k-points) on 16 vCPUs (AMD EPYC).", "r²SCAN single point (5 atoms, 864 k-points): 22 s on 4 vCPUs (AMD EPYC).", "Together these used 8.4 vCPU-minutes."]}}